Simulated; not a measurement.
{"formula": "CaMnAs2", "space_group": "P4/nmm", "property": "optical response and colour of a metal", "method": {"name": "r²SCAN", "program": "dft", "known_error": "In our tests on 21 metals, its reflectance near 633 nm missed the measured one by 4 percentage points in the median, but by 19 to 28 in copper, TiN and AuAl₂, and in an earlier test by 38 in VN."}, "notes": ["The spectrum is that of independent particles, without local fields or spin–orbit coupling. The free electrons' damping isn't calculated, but taken as 0.1 eV. The transitions between bands are smeared by 0.1 eV, and their lifetimes, which would smooth peaks and dips, are left out.", "A reflectance is a flat surface's at normal incidence, and the colour is that of its mirror reflection in daylight. They and ε are means over polarisations. The film is free-standing and has that mean ε, and the sunlight is AM1.5G. The sphere is far smaller than the wavelength, and a value for a range is a mean over photon energy. The dip is the lowest clear local minimum from 390 to 750 nm, and its place is only rough.", "These are the figures of the magnetic order that is given, and can change much with that order. The plasma energy and colour can be far off if the moments are false.", "The lowest plasmon is taken as the first energy at which ε₁ rises through zero with an ε₂ under 2, or under 5 if that zero is sharp. The strongest peak of energy loss can lie far higher. Over 8 eV ε₁ often grazes zero, so the plasmon can be many eV wide, and another zero could have counted. Its energy hasn't been tested against measurement.", "The remaining notes are on the crystal's structure and ground state.", "r²SCAN can give a metal moments that are too large, or that the real one lacks, and can choose the wrong order."], "structure": {"origin_choice": 2, "cell": {"a": 3.975, "c": 10.65}, "sites": [["Ca", "2c", 0.25, 0.25, 0.2813], ["Mn", "2a", 0.75, 0.25, 0], ["As", "2b", 0.75, 0.25, 0.5], ["As", "2c", 0.25, 0.25, 0.8528]], "relaxed_in": "r²SCAN", "starting_structure": "a calculated one from the Alexandria database"}, "values": {"unscreened_plasma_energy_of_free_electrons_eV": 4.76, "least_unscreened_plasma_energy_over_polarisations_eV": 0.16, "polarisation_of_plasmon_and_onset": "across c", "lowest_plasmon_eV": 15.72, "interband_onset_eV": null, "reflectance_percent": {"450 nm": 34, "550 nm": 37, "633 nm": 39, "650 nm": 39}, "permittivity_at_633_nm": {"ε1": 3.7, "ε2": 7.9}, "dip_in_reflectance": {"wavelength_nm": 480, "reflectance_percent": 32}, "interband_ε2": {"0.5 eV": 2.5, "0.75 eV": 16, "1 eV": 5.7, "1.25 eV": 5.5, "1.5 eV": 4.9, "2 eV": 8.0, "3 eV": 9.0, "5 eV": 9.0}, "colour_CIELAB": {"L*": 67, "a*": 3, "b*": 4, "C*": 5}, "sunlight_absorbed_by_an_opaque_piece_percent": 50, "daylight_through_a_10_nm_film_percent": 48, "width_of_hyperbolic_range_eV": 1.3, "absorption_of_a_small_sphere_in_water_um2_per_um3": {"400 to 700 nm": 19, "700 to 1350 nm": 7.8}, "mean_interband_ε2_from_800_to_2500_nm": 7.0}, "ground_state": {"method": "r²SCAN", "program": "dft", "energy_above_hull_meV_per_atom": 25, "magnetic_order": "antiferromagnetic"}, "notes_on_the_results": {"notes": ["The free electrons' plasma energy is 4.76 eV (5.8 across c and 0.2 along c). The plasmon is given for light polarised across c, where the crystal conducts best. That polarisation's ε₁ first rises through zero at 2.11 eV, but with an ε₂ of 8.2 that is too damped to count as a plasmon. The lowest zero that is sharp, or has little loss, is the plasmon at 15.72 eV.", "Up to 8 eV, the mean ε₂ of the transitions between bands has local peaks of 16 at 0.8 eV, 11 at 3.2 eV, 9.9 at 4.8 eV and 8.6 at 5.9 eV. For light polarised across c, the ε₂ of the transitions between bands is already over 1 at 0.3 eV, the lowest energy that is looked at, so no onset is given. A clear window, in which it stays under 1 just above the plasmon, is looked for only where the plasmon lies under 5 eV.", "At 633 nm, by axis, ε is −0.63 + 7.7i across c and 12 + 8.4i along c. Depending on the polarisation, it reflects 40% across c and 37% along c, a contrast of 3 points.", "Between 0.5 and 5 eV, a small sphere of it in water absorbs with its most prominent peak at 3.60 eV, where its cross-section for each volume is 43 μm² per μm³ and ε is −1.6 + 6.4i for the polarisation that absorbs most. By 5 eV that cross-section has risen further, to 53. The sphere's plasmon needs ε₁ near −3.5 and a small ε₂.", "From 0.3 eV, the lowest energy that is looked at, to 1.60 eV the crystal is hyperbolic: ε₁ is negative for one polarisation and positive for another, and in both larger in size than ε₂. The loss matters least at 0.50 eV, where ε is −130 + 30i across c and 12 + 0.14i along c. Its upper end is set by the negative ε₁, and just beyond it ε is −6.2 + 6.3i across c."]}, "run_times": {"this_property": ["r²SCAN single point with independent-particle optics (8 atoms, 588 k-points, 147-point k-mesh for the optics, 125 bands, k·p interpolation between the k-points, spin-polarised): 2.9 min on 4 vCPUs (AMD EPYC)."]}}